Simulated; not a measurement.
{"formula": "Sr2FeH6", "space_group": "Fm-3m", "property": "relaxed structure and formation energy", "method": {"name": "r²SCAN", "program": "dft", "known_error": "On compounds other than oxides and halides in our tests, it missed measured formation enthalpies by 0.06 eV per atom and volumes by 1.6% on average. Its competing phases and elements may have used one too. Put on one zero, their energies agreed within 0.13 meV per atom in nine of ten, but about one magnetic run in fifty ended in another state."}, "notes": ["A learned potential took the relaxation's first steps, and DFT finished it. No distortion of lower symmetry was looked for, except any that an order of spins or orbitals brings, so the crystal may be unstable against one.", "The hull is built from a list of measured and predicted phases of these elements, in the same method. Most of those were relaxed by a learned potential and then loosely by DFT, which in a few left the potential's cell as it was.", "In our tests the cohesive energies of 22 transition metals missed by 0.4 eV per atom on average, and a compound carries its elements' errors in proportion.", "The formation energy leaves out zero-point energy, which matters with so much hydrogen.", "Our list of phases has no other structure of this formula, so none was compared.", "The gap in r²SCAN is typically 20 to 30% too narrow, by our tests."], "values": {"formation_energy_eV_per_atom": -0.581, "energy_above_hull_meV_per_atom": 0, "cohesive_energy_eV_per_atom": 3.05, "band_gap_eV": 1.86, "gap_is_direct": false, "least_direct_gap_eV": 1.92, "density_g_per_cm3": 3.88, "volume_Å3_per_atom": 11.27, "magnetic_order": "none", "dimensions_of_bonding": 3, "is_polar": false, "nearest_neighbours_Å": {"Fe–H": 1.61, "Sr–H": 2.63}, "neighbours": {"Sr": "12 H at 2.63 Å [SrH₁₂ cuboctahedron]", "Fe": "6 H at 1.61 Å [FeH₆ octahedron]", "H": "1 Fe at 1.61 Å and 4 Sr at 2.63 Å"}, "shortest_distances_of_other_pairs_Å": {"Sr–Fe": 3.21, "Sr–Sr": 3.7}, "lowest_mixture_of_other_formulas": [{"formula": "SrH2", "space_group": "Pnma", "share_of_atoms": 0.667, "formation_energy_eV_per_atom": -0.661, "structure_is_from": "the Materials Project"}, {"formula": "H2", "share_of_atoms": 0.222}, {"formula": "Fe", "share_of_atoms": 0.111}], "energy_above_that_mixture_meV_per_atom": -140}, "structure": {"cell": {"a": 7.403}, "sites": [["Sr", "8c", 0.25, 0.25, 0.25], ["Fe", "4a", 0, 0, 0], ["H", "24e", 0.218, 0, 0]], "relaxed_in": "r²SCAN", "before_relaxation": {"source": "a calculated one from the Materials Project", "space_group": "Fm-3m", "cell": {"a": 7.415}, "sites": [["Sr", "8c", 0.25, 0.25, 0.25], ["Fe", "4a", 0, 0, 0], ["H", "24e", 0.2175, 0, 0]]}}, "notes_on_the_results": {"notes": ["Through its 12 H, Sr shares faces with 6 Sr and 4 Fe, and corners with 12 Sr. Through its 6 H, Fe shares faces with 8 Sr.", "The formation energy is relative to fcc Sr (ferromagnetic in r²SCAN, unlike the real metal; the moments lower that metal by about 8 meV per Sr atom), ferromagnetic bcc Fe and H₂ molecules.", "The relaxed crystal is itself among the listed phases, one from the Materials Project, and the Materials Project or the COD lists a sample in its space group.", "No moments survive from a start with parallel spins.", "The band gap is indirect, from Γ to X. The least direct gap lies at X."]}, "run_times": {"relaxation_and_ground_state": ["r²SCAN single point, 2 runs (9 atoms): 4 s (5×5×5 k-mesh, spin-polarised) and 5 s (7×7×7 k-mesh) on 4 vCPUs (AMD EPYC).", "r²SCAN relaxation (9 atoms, 5×5×5 k-mesh, 5 steps): 8 s on 4 vCPUs (AMD EPYC).", "r²SCAN single point with band energies, 2 runs (9 atoms, 5×5×5 k-mesh): 5 s (bands at 5 k-points) and 7 s (bands at 30 k-points) on 4 vCPUs (AMD EPYC).", "Together these used 1.9 vCPU-minutes."]}}